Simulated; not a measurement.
{"formula": "Sr2CaBN3", "space_group": "P4/mmm", "property": "vacancy", "of": {"defect": "Sr vacancy", "charge": 0}, "method": {"name": "r²SCAN supercell, relaxed in a fixed cell", "program": "dft", "known_error": "In 25 pure metals the vacancy's energy was 0.3 eV from the measured one on average and up to 1.1 eV off, and five vacancies other than O's in compounds with a gap were 0.2 to 1.1 eV too low; no alloy or metallic compound was checked, and of magnetic compounds only two oxides, whose O vacancies were 0.3 and 0.9 eV too high."}, "notes": ["It is in a supercell of 70 atoms that repeats every 11.8 Å.", "In the compound the chemical potential of Sr is at most its element's, and wherever it is lower, the vacancy costs less by as much.", "Only the neutral defect was calculated, though in a crystal with a gap a charged one may cost less.", "The remaining notes are on the crystal's structure and ground state.", "The gap in r²SCAN is typically 20 to 30% too narrow, by our tests."], "caution": "Some of these results are doubtful; see the notes after them.", "structure": {"cell": {"a": 3.716, "c": 8.379}, "sites": [["Sr", "2g", 0, 0, 0.2849], ["Ca", "1c", 0.5, 0.5, 0], ["B", "1d", 0.5, 0.5, 0.5], ["N", "1a", 0, 0, 0], ["N", "2h", 0.5, 0.5, 0.3392]], "relaxed_in": "r²SCAN", "starting_structure": "a calculated one, made by putting other elements into a structure from the Materials Project or the Crystallography Open Database and relaxing it with the learned potential PET-OMat"}, "values": {"formation_energy_with_its_atom_put_in_its_element_eV": 3.28, "the_same_with_no_atom_moved_eV": 4.65, "element_as": "fcc Sr (space group Fm-3m, ferromagnetic in r²SCAN, unlike the real metal; the moments lower that metal by about 8 meV per Sr atom)", "change_of_net_moment_muB": null}, "ground_state": {"method": "r²SCAN", "program": "dft", "energy_above_hull_meV_per_atom": 18, "magnetic_order": "none"}, "notes_on_the_results": {"notes": ["Relaxing moves the nearest atoms: 5 N by 0.18 Å outwards.", "It has no moment. A state with 1.0 μB lies 0.03 eV lower in this cell. It was set aside, since it lies higher once each has its estimated correction for band filling. That estimate is rough for such a vacancy, so its moment is unsure. The crystal's gap in r²SCAN is 1.24 eV, and the vacancy leaves 2.0 holes in the valence band or near it. Electrons or holes crowd the band of so small a cell, and an estimate of that, 0.77 eV, has been taken off the energy. Even so, the vacancy's energy can lie 0.5 eV from a lone one's.", "Many real oxides, nitrides and halides trap a hole on one or two anions beside a cation's vacancy, and a functional without exact exchange tends to spread it. So such a vacancy's empty levels may lie much deeper in the gap, and nothing here shows that it is a shallow acceptor.", "A learned potential (PET-OMat) gave DFT its first guess, and found no other low minimum by pushing the atoms around this vacancy. Two further starting structures for DFT had a new bond between two of the vacancy's anions. Those gave no clearly lower form. Also relaxed: the same site from a starting structure with bonded anions, 2.70 eV higher (its largest move is N's 2.68 Å and its shortest new contact is N–N at 1.40 Å); the same site from a starting structure with bonded anions, 4.74 eV higher (its largest move is N's 1.42 Å and its shortest new contact is N–N at 1.55 Å)."]}, "run_times": {"this_property": ["The learned potential PET-OMat, relaxations of a supercell with a vacancy (69 atoms, 1 defect position): 88 s on 16 vCPUs (AMD EPYC).", "r²SCAN relaxation in a fixed cell, 5 runs (2×2×2 k-mesh): from 25 s (69 atoms, 6 steps) to 51 s (69 atoms, 12 steps) on 16 vCPUs (AMD EPYC), summing to 3.1 min.", "r²SCAN single point, 8 runs: from 17 s (69 atoms, 16 k-points) to 41 s (69 atoms, 2×2×2 k-mesh, spin-polarised) on 16 vCPUs (AMD EPYC), summing to 4.1 min.", "r²SCAN single point, 3 runs: from 5 s (7 atoms, 80 k-points) to 53 s (69 atoms, 2×2×2 k-mesh) on 4 vCPUs (AMD EPYC), summing to 64 s.", "Together these used 2.4 vCPU-hours.", "Its runs, timed or not, include those on the perfect crystal, but not any shared ones behind its element's energy."]}}